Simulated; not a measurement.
{"formula": "La4AsSeS2", "space_group": "P2/m", "property": "relaxed structure and formation energy", "method": {"name": "r²SCAN+rVV10", "program": "dft"}, "notes": ["A learned potential took the relaxation's first steps, and DFT finished it. No distortion of lower symmetry was looked for, except any that an order of spins or orbitals brings, so the crystal may be unstable against one.", "The hull is built from a list of measured and predicted phases of these elements, in the same method. Most of those were relaxed by a learned potential and then loosely by DFT, which in a few left the potential's cell as it was.", "The states at the Fermi level are averaged over about 0.1 eV.", "A label such as La1 counts that element's sites, in the structure's order.", "The formation energy is relative to double hcp La, grey As, trigonal Se and orthorhombic S₈.", "Our list of phases has no other structure of this formula, so none was compared."], "structure": {"cell": {"a": 7.333, "b": 4.244, "c": 7.353, "beta": 109.44}, "sites": [["La", "2m", 0.2618, 0, 0.7589], ["La", "2n", 0.2577, 0.5, 0.248], ["As", "1a", 0, 0, 0], ["Se", "1f", 0, 0.5, 0.5], ["S", "1e", 0.5, 0.5, 0], ["S", "1g", 0.5, 0, 0.5]], "relaxed_in": "r²SCAN+rVV10", "before_relaxation": {"source": "a calculated one from the Alexandria database", "space_group": "P2/m", "cell": {"a": 7.36, "b": 4.249, "c": 7.377, "beta": 109.34}, "sites": [["La", "2m", 0.2621, 0, 0.7587], ["La", "2n", 0.2584, 0.5, 0.2486], ["As", "1a", 0, 0, 0], ["Se", "1f", 0, 0.5, 0.5], ["S", "1e", 0.5, 0.5, 0], ["S", "1g", 0.5, 0, 0.5]]}}, "values": {"formation_energy_eV_per_atom": -2.278, "energy_above_hull_meV_per_atom": 10, "cohesive_energy_eV_per_atom": 5.88, "band_gap_eV": 0.0, "states_at_fermi_level_per_eV_per_atom": 0.45, "unenhanced_sommerfeld_coefficient_mJ_per_K2_per_mol_of_atoms": 1.07, "density_g_per_cm3": 5.95, "volume_Å3_per_atom": 26.98, "magnetic_order": "none", "dimensions_of_bonding": 3, "is_polar": false, "nearest_neighbours_Å": {"La–S": 2.94, "La–As": 3.02, "La–Se": 3.06}, "neighbours": {"La1": "3 S (2 at 2.94 and 1 at 2.98 Å), 1 As at 3.02 Å and 2 Se at 3.06 Å [LaS₃AsSe₂ octahedron]", "La2": "3 S (1 at 2.94 and 2 at 2.98 Å), 2 As at 3.02 Å and 1 Se at 3.06 Å [LaS₃As₂Se octahedron]", "As": "6 La at 3.02 Å", "Se": "6 La at 3.06 Å", "S1": "6 La at 2.94 Å", "S2": "6 La at 2.98 Å"}, "lowest_mixture_of_other_formulas": [{"formula": "LaS", "space_group": "Fm-3m", "share_of_atoms": 0.5, "formation_energy_eV_per_atom": -2.466, "structure_is_from": "the Materials Project"}, {"formula": "La2AsSe", "space_group": "R-3m", "share_of_atoms": 0.5, "formation_energy_eV_per_atom": -2.109, "structure_is_by_analogy": true}], "energy_above_that_mixture_meV_per_atom": 10}, "notes_on_the_results": {"notes": ["Through its 1 As, 2 Se and 3 S, La1 shares edges with 12 La, and corners with 6 La (La–S/As/Se–La 180°). Through its 2 As, 1 Se and 3 S, La2 shares edges with 12 La, and corners with 6 La (La–S/As/Se–La 180°).", "No lower state came from starting with parallel or opposed spins."], "on_the_method": {"known_error": "On compounds with a large volume per atom in our tests, it missed measured formation enthalpies by 0.06 eV per atom and volumes by 1.7% on average. Its competing phases and elements may have used any of our builds. Put on one zero, their energies agreed within 0.13 meV per atom in nine of ten, but about one magnetic run in fifty ended in another state."}}, "run_times": {"relaxation_and_ground_state": ["The learned potential PET-MAD, first guess at the structure, which DFT may not use (8 atoms): 10 s on 4 vCPUs (AMD EPYC).", "r²SCAN+rVV10 single point, 3 runs (8 atoms): from 11 s (144 k-points, light settings) to 14 s (200 k-points, light settings) on 4 vCPUs (AMD EPYC), summing to 38 s.", "r²SCAN+rVV10 single point, 9 runs: from 8 s (8 atoms, 144 k-points, spin-polarised, light settings) to 17 s (16 atoms, 100 k-points, spin-polarised, light settings) on 16 vCPUs (AMD EPYC), summing to 1.8 min.", "r²SCAN+rVV10 relaxation, 2 runs (8 atoms, 4 steps): 14 s (168 k-points) and 17 s (384 k-points) on 16 vCPUs (AMD EPYC).", "r²SCAN+rVV10 single point with band energies (8 atoms, 224 k-points, bands at 299 k-points): 15 s on 16 vCPUs (AMD EPYC).", "Together these used 43 vCPU-minutes."]}}